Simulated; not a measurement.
{"formula": "Rh2Te", "space_group": "Pnma", "property": "electric field gradients and quadrupole couplings", "method": {"name": "r²SCAN", "program": "dft", "known_error": "In our tests on 74 crystals, 83 quadrupole couplings of various elements lay typically 10% from the measured ones, and within 25% four times in five, though small ones can be far off."}, "notes": ["The gradients are for atoms at rest. Vzz is the tensor's principal value of largest size. A site's number counts its element's sites in the structure's order.", "Spin–orbit coupling is left out, which can move the gradients at and beside Te. In our tests it moved some heavy elements' by next to nothing, and Bi's in Bi₂Se₃ by over half."], "caution": "Some of these results are doubtful; see the notes after them.", "structure": {"cell": {"a": 6.726, "b": 3.835, "c": 7.836}, "sites": [["Rh", "4c", 0.0359, 0.25, 0.1552], ["Rh", "4c", 0.1302, 0.25, 0.5767], ["Te", "4c", 0.2471, 0.25, 0.8783]], "relaxed_in": "r²SCAN", "starting_structure": "a calculated one from the Alexandria database"}, "values": {"sites": {"Rh1": {"Vzz_1e21_V_per_m2": -2.98, "asymmetry": 0.12, "Vzz_axis": "at 88° to its shortest bond (to Te)"}, "Rh2": {"Vzz_1e21_V_per_m2": 2.08, "asymmetry": 0.92, "Vzz_axis": "at 37° to its shortest bond (to Te)"}, "Te": {"Vzz_1e21_V_per_m2": -6.83, "asymmetry": 0.23}}}, "ground_state": {"method": "r²SCAN", "program": "dft", "energy_above_hull_meV_per_atom": 88, "magnetic_order": "none"}, "notes_on_the_results": {"notes": ["By Löwdin's projections, Rh1's d orbitals hold 8.58 electrons, and dxy + dx²−y² − (dxz + dyz)/2 − dz² is −0.12, with z along the axis of Vzz; Rh2's d orbitals hold 8.57 electrons, and dxy + dx²−y² − (dxz + dyz)/2 − dz² is +0.03, with z along the axis of Vzz. These counts move charge from anions to cations, so they compare only between sites with like neighbours, and to about 0.03 electron. A positive imbalance makes Vzz more positive, but uneven p orbitals, which aren't counted, often outweigh it.", "At Te, a coarser mesh of k-points may change the gradient by up to a quarter, or by 0.04 × 10²¹ V/m² where it is small.", "Where the asymmetry is near 1, Vzz's sign and axis say little."]}, "run_times": {"this_property": ["r²SCAN single point with electric field gradients, 2 runs (12 atoms): 9 s (450 k-points) and 25 s (924 k-points) on 16 vCPUs.", "r²SCAN single point (12 atoms, 450 k-points): 15 s on 16 vCPUs (AMD EPYC).", "Together these used 13 vCPU-minutes."]}}